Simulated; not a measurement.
{"formula": "La3Ni3Bi4", "space_group": "I-43d", "property": "orbital make-up of the electronic states", "method": {"name": "r²SCAN, with Löwdin's projections of the states", "program": "our DFT code", "known_error": "In our tests on 61 crystals, our DFT code and VASP agreed within 0.05 eV on a centre and 1 point on a share nine times in ten, but another choice of orbitals often changes a share by 10 to 60% of itself, and typically moves a centre by 0.1 eV, or by 0.3 for an early metal's d and 0.7 for a metal's p."}, "notes": ["Our DFT code projects the states on free atoms' orbitals, made orthogonal by Löwdin's method, and our own script averages over energy, so counts and shares are approximate.", "A shell's centre is the mean energy of the middle 80% of its filled states, over all its element's atoms, and its marks are the means around their 10% and 90% points. Its count includes its share of the bonds, so a formally empty shell has one too.", "Energies are from the Fermi level, and states are counted down to −12 eV, or −17 for La 5d, Bi 6s and Bi 6p. A shell may have gaps between its marks, so its centre is a mean and needn't be a level. Weight in a distant band can pull a mark far out, and the centre too.", "Densities of states are of both spins, and are converged to about 5%, except beside narrow peaks and in dips. Those at the Fermi level are averaged over about 0.1 eV, so beside a steep edge they take in its tail.", "The rest of the states lies in shells that aren't named, such as most elements' outer s, or in no orbital, as between the atoms. Most metals' empty p shells aren't projected on, so their neighbours' counts and shares take in part of that weight.", "The d shell of La is wide enough to take in part of the neighbours' states, so its weight in the filled states and at the Fermi level can be too high.", "The f shell of La is empty in the free atom, so its count is mixed in from other states, and its weight in the filled states and at the Fermi level depends much on the projection.", "These states are calculated without spin–orbit coupling, which would split Bi 6p."], "structure": {"cell": {"a": 9.957}, "sites": [["La", "12a", 0.375, 0, 0.25], ["Ni", "12b", 0.875, 0, 0.25], ["Bi", "16c", 0.0752, 0.0752, 0.0752]], "relaxed_in": "r²SCAN", "starting_structure": "a calculated one from the Materials Project"}, "values": {"filled_shells": {"La 5d": {"electrons_per_atom": 2.3, "centre_eV": -2.05, "lower_mark_eV": null, "upper_mark_eV": -0.3}, "La 4f": {"electrons_per_atom": 0.2, "centre_eV": -1.29, "lower_mark_eV": -3.7, "upper_mark_eV": -0.1}, "Ni 3d": {"electrons_per_atom": 8.9, "centre_eV": -1.3, "lower_mark_eV": -2.4, "upper_mark_eV": -0.5}, "Bi 6s": {"electrons_per_atom": 1.7, "centre_eV": -10.72, "lower_mark_eV": -11.3, "upper_mark_eV": -8.5}, "Bi 6p": {"electrons_per_atom": 3.5, "centre_eV": -2.44, "lower_mark_eV": -4.5, "upper_mark_eV": -0.4}}, "states_at_the_fermi_level_per_eV_per_atom": 0.94, "mean_states_per_eV_per_atom_in_ranges_from_the_fermi_level": {"−1.5 to 0 eV": 1.81, "−0.3 to 0 eV": 1.1, "0 to 0.3 eV": 0.65, "0 to 1.5 eV": 0.21}, "shares_at_the_fermi_level_percent": {"Ni 3d": 36, "Bi 6p": 32, "La 5d": 21, "La 4f": 4, "Bi 6s": 1, "the rest": 5}, "states_at_the_fermi_level_per_eV_per_atom_of_its_element": {"La 5d": 0.66, "La 4f": 0.12, "Ni 3d": 1.14, "Bi 6s": 0.021, "Bi 6p": 0.76}}, "ground_state": {"method": "r²SCAN", "program": "our DFT code", "energy_above_hull_meV_per_atom": 83, "magnetic_order": "none"}, "notes_on_the_results": {"notes": ["Part of La 5d lies far down, among the s bands, which pull its lower mark down to −7.5 eV, so that isn't given as a value.", "Within 1.5 eV of the Fermi level the density of states, per eV and atom and averaged over about 0.1 eV, is highest (3.84) at −1.30 eV. It stays above half of that from −1.48 to −1.02 eV. Unaveraged, it is under 0.002, as in a gap or a very light band, from about +0.64 to +1.29 eV."]}, "run_times": {"this_property": ["Our DFT code, r²SCAN single point with density of states (20 atoms, 5×5×5 k-mesh, 10×10×10 k-mesh for the density of states): 56 s on 16 vCPUs (AMD EPYC)."]}}